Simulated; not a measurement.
{"formula": "Sr3SeO6", "space_group": "P2_1/c", "property": "lattice thermal conductivity", "of": {"temperature_K": 300}, "method": {"name": "the phonons' Boltzmann equation with three-phonon, four-phonon and isotope scattering, and wave-like tunnelling between branches, on forces from r²SCAN", "program": "The DFT code, phono3py 4.13 and FourPhonon 1.3, with our own scripts for the force constants", "known_error": "In our test of r²SCAN near 300 K on 44 crystals that are bonded in three dimensions, it lay typically 13% above single crystals' measured values and 50% above polycrystals', and one in ten was off by a factor of 2."}, "notes": ["The crystal is taken as perfectly ordered, and any mixing of its elements on one kind of site, as in a solid solution, would usually lower the conductivity, and greatly if their masses differ widely.", "The conductivity is a mean over directions, for the perfect lattice as it is at 0 K, whether or not that survives to this temperature.", "The force constants were fitted to the forces in 70 randomly displaced supercells, with Born charges found by perturbation theory with r²SCAN.", "The strongest bonds set the cubic forces' share, which says little of a loosely held atom.", "The carriers' medians are weighted by the heat that each mode carries, and that of the free path needn't be the product of the other two. These medians follow whichever modes still carry the heat, so more scattering can raise them.", "Branches are counted from the lowest at each wavevector.", "The phonons' mesh has 405 wavevectors, and a listed mode's share of the heat is that of all its equivalent wavevectors together. The modes nearest Γ also stand for the longer waves that the mesh misses, so their shares, and those of the lowest frequencies, depend on the mesh.", "Tunnelling between branches is in the conductivity, and is left out of the shares of the heat and of the medians.", "An element's sites are numbered in the order in which the structure lists them.", "Wavevectors q are in the reciprocal axes of the conventional cell.", "The remaining notes are on the crystal's structure and ground state.", "The crystal lies 26 meV per atom above another structure of this formula, one built by analogy with a form of Sr₃WO₆, in space group Cc.", "The gap in r²SCAN is typically 20 to 30% too narrow, by our tests."], "values": {"conductivity_W_per_m_K": 1.7, "conductivity_by_axis_W_per_m_K": {"a": 1.6, "b": 1.6, "c": 1.7}, "principal_conductivities_W_per_m_K": [1.6, 1.6, 1.9], "isotopically_pure_conductivity_W_per_m_K": 1.7, "conductivity_in_100_nm_grains_W_per_m_K": 1.5, "conductivity_by_axis_within_one_100_nm_grain_W_per_m_K": {"a": 1.4, "b": 1.4, "c": 1.5}, "frequency_below_which_heat_is_carried_in_100_nm_grains_cm-1": {"50%": 66, "90%": 229}, "percent_of_heat_by_the_lowest_three_branches_in_100_nm_grains": 53, "lattice_thermal_diffusivity_mm2_per_s": 0.72, "isochoric_heat_capacity_MJ_per_m3_K": 2.37, "heat_carriers": {"median_free_path_nm": 7.9, "median_speed_km_per_s": 2.7, "median_lifetime_ps": 2.6, "percent_of_heat_capacity_that_carries_half_the_heat": 0.68}, "frequency_below_which_heat_is_carried_cm-1": {"50%": 60, "90%": 217}, "percent_of_heat_by_frequency_cm-1": {"0 to 50": 37, "50 to 100": 32, "100 to 150": 8, "150 to 200": 10, "200 to 250": 5, "250 to 300": 0, "300 to 350": 1, "350 to 400": 0, "400 to 450": 0, "450 to 500": 2, "over 500": 4}, "percent_of_heat_by_branch": {"1": 17, "2": 21, "3": 22, "4": 4, "5": 3, "6": 1, "7 to 60": 32}, "modes_that_carry_the_most_heat": [{"branch": 3, "at": "q = (0, 0, 1/5)", "equivalent_wavevectors": 2, "frequency_cm-1": 52, "speed_km_per_s": 6.2, "lifetime_ps": 9.1, "percent_of_heat": 4.0}, {"branch": 3, "at": "q = (1/9, 1/9, −1/5)", "equivalent_wavevectors": 4, "frequency_cm-1": 57, "speed_km_per_s": 5.5, "lifetime_ps": 6.6, "percent_of_heat": 3.6}, {"branch": 3, "at": "q = (0, 1/9, 1/5)", "equivalent_wavevectors": 4, "frequency_cm-1": 60, "speed_km_per_s": 5.5, "lifetime_ps": 5.7, "percent_of_heat": 3.1}, {"branch": 3, "at": "q = (1/9, 0, −1/5)", "equivalent_wavevectors": 2, "frequency_cm-1": 44, "speed_km_per_s": 5.8, "lifetime_ps": 7.4, "percent_of_heat": 2.7}, {"branch": 2, "at": "q = (0, 1/9, 0)", "equivalent_wavevectors": 2, "frequency_cm-1": 24, "speed_km_per_s": 3.7, "lifetime_ps": 21, "percent_of_heat": 2.7}, {"branch": 1, "at": "q = (1/9, 0, 0)", "equivalent_wavevectors": 2, "frequency_cm-1": 26, "speed_km_per_s": 3.5, "lifetime_ps": 17, "percent_of_heat": 2.4}, {"branch": 3, "at": "q = (0, 1/9, 0)", "equivalent_wavevectors": 2, "frequency_cm-1": 35, "speed_km_per_s": 5.3, "lifetime_ps": 8.3, "percent_of_heat": 2.2}, {"branch": 3, "at": "q = (1/9, 1/9, 0)", "equivalent_wavevectors": 4, "frequency_cm-1": 61, "speed_km_per_s": 5.5, "lifetime_ps": 3.8, "percent_of_heat": 2.1}], "heat_capacity_weighted_anharmonic_linewidth_percent_of_frequency": 3.6, "cubic_forces_at_classical_thermal_displacements_percent_of_harmonic": 12, "four_phonon_percent_of_heat_carrying_phonons_scattering": 14, "tunnelling_percent_of_conductivity": 25}, "structure": {"cell": {"a": 5.78, "b": 5.84, "c": 9.974, "beta": 124.71}, "sites": [["Sr", "2a", 0, 0, 0], ["Sr", "4e", 0.26, 0.0369, 0.7506], ["Se", "2d", 0.5, 0, 0.5], ["O", "4e", 0.2116, 0.0236, 0.2869], ["O", "4e", 0.2881, 0.6816, 0.0368], ["O", "4e", 0.3694, 0.2494, 0.0452]], "relaxed_in": "r²SCAN", "starting_structure": "a calculated one from the Alexandria database"}, "ground_state": {"method": "r²SCAN", "program": "dft", "energy_above_hull_meV_per_atom": 26, "magnetic_order": "none"}, "notes_on_the_results": {"notes": ["The direction of the lowest principal value lies along b.", "The conductivity would be 13% higher without four-phonon scattering, and unchanged in the relaxation-time approximation.", "Our own correction for the longest sound waves, which phono3py's mesh samples poorly, gives 12% of the conductivity.", "The grains' walls are taken to scatter every phonon. The conductivity in grains includes 0.43 W/(m K) of tunnelling, which was calculated again with the walls' scattering added to the modes' widths. The values by axis within one grain include tunnelling.", "Tunnelling isn't calculated again for the mean values without four-phonon scattering and with one isotope of each element, but is held at 0.43 W/(m K).", "By the fitted force constants, the lowest optical mode at Γ is 86 cm⁻¹, with 78% of its kinetic energy on Sr (62% on Sr2 and 16% on Sr1) and 13% on O; and the lowest mode of the waves that double the cell, at q = (0, 1/2, 1/2), is 40 cm⁻¹, with 60% of its kinetic energy on Sr (42% on Sr2 and 18% on Sr1) and 40% on O (19% on O1 and 19% on O3). Under 40 cm⁻¹ the fit can be off by tens of cm⁻¹, and can hide a weak instability. A mode can be low because its atoms are heavy, so these shares needn't show which atom is held most loosely.", "A separate calculation of its harmonic spectrum, by frozen waves, found no imaginary mode at its own wavevectors."]}, "run_times": {"this_property": ["Drawing of randomly displaced supercells: 2 s on 4 vCPUs (AMD EPYC).", "r²SCAN single point, 70 runs: from 5 s (60 atoms, 6 k-points) to 25 s (100 atoms, 6 k-points) on 16 vCPUs (AMD EPYC), summing to 15 min.", "r²SCAN single point, 4 runs: from 15 s to 18 s (both of those: 60 atoms, 4 k-points) on 4 vCPUs (AMD EPYC), summing to 63 s.", "r²SCAN DFPT permittivity and Born charges with their ground state (20 atoms, 36 k-points, further k-points of its own for the field's response): 18 s on 16 vCPUs (AMD EPYC).", "phono3py and FourPhonon, phonon Boltzmann transport with three-phonon scattering and randomly sampled four-phonon processes, after a fit of force constants to given forces (20 atoms, 405 three-phonon q-points): 6.5 min on 16 vCPUs (Intel Xeon).", "Together these used 5.8 vCPU-hours."]}}